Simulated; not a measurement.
{"formula": "La2CoCuAg", "space_group": "P2_1/m", "property": "magnetic ground state among collinear orders", "method": {"name": "r²SCAN", "program": "dft", "known_error": "On metals of V to Ni other than oxides and halides in our tests, it told rightly whether a magnet has a net moment or is an antiferromagnet in 82 of 96, made strong magnets' net moments 14% too large on average, and gave moments to 13 of 22 that have no magnetic order. Its competing phases and elements may have used any of our builds. Put on one zero, their energies agreed within 0.13 meV per atom in nine of ten, but about one magnetic run in fifty ended in another state."}, "notes": ["The moments are spins alone, and a site's is that within a sphere whose radius is about 0.4 of its atom's shortest bond.", "A label such as La1 counts that element's sites, in the structure's order.", "r²SCAN puts the magnetic metals Cr, Fe and Co too low in energy beside many of their compounds, so one that has been made can seem unstable, most of all where that element is among its competing phases.", "Plain r²SCAN's moments in the antiferromagnetic metals that we tested were about right where the measured ones are large, but 1 to 2 μB too high where those are about 2 μB or less. Plain r²SCAN also gives moments, small or large, to many metals that have no magnetic order."], "caution": "Some of these results are doubtful; see the notes after them.", "structure": {"cell": {"a": 7.932, "b": 4.077, "c": 7.541, "beta": 103.8}, "sites": [["La", "2e", 0.1537, 0.25, 0.3536], ["La", "2e", 0.2845, 0.25, 0.897], ["Co", "2e", 0.9403, 0.25, 0.9529], ["Cu", "2e", 0.6252, 0.25, 0.7723], ["Ag", "2e", 0.57, 0.25, 0.3848]], "relaxed_in": "r²SCAN", "starting_structure": "a calculated one from the Alexandria database"}, "values": {"magnetic_order": "antiferromagnetic", "kind_of_order_is_decided_in_this_method": false, "net_moment_μB_per_formula_unit": 0.0, "site_moments_μB": {"La1": [0.1, -0.1], "La2": [0.08, -0.08], "Co": [1.52, -1.52]}, "list_of_orders": [{"order": "the ground state's order (spins opposed in none of the Co–Co pairs at 2.29 Å, all at 7.40 Å and none at 7.47 Å)", "energy_meV_per_magnetic_atom": -2.3}, {"order": "spins opposed in none of the Co–Co pairs at 2.29 Å, all at 7.40 Å and all at 7.47 Å", "energy_meV_per_magnetic_atom": -1.6}, {"order": "parallel spins", "energy_meV_per_magnetic_atom": 0}, {"order": "spins opposed in none of the Co–Co pairs at 2.29 Å, none at 7.40 Å and all at 7.47 Å", "energy_meV_per_magnetic_atom": 1.6}, {"order": "spins opposed in all of the Co–Co pairs at 2.29 Å, none at 7.40 Å and none at 7.47 Å (0.6 μB on Co)", "energy_meV_per_magnetic_atom": 226}]}, "ground_state": {"method": "r²SCAN", "program": "dft", "energy_above_hull_meV_per_atom": 52}, "notes_on_the_results": {"notes": ["By their coarse meshes of k-points, the list's energies can be several meV off.", "The crystal's relaxation moved far from the starting structure.", "The magnetic order is undecided, since the lowest states are too close to rank with confidence. One of them has a net moment of 0.9 μB per formula unit, and the values are for another. Spins are parallel out to 6.20 Å, and opposed in all of the Co–Co pairs at 7.40 Å and in none at 7.47 Å.", "This is the lowest state found from 16 collinear starts. The list's distances and energies, per Co, are from rougher runs with fewer k-points, on the structure relaxed from parallel spins. With the full k-points, and relaxed only where that promised a gain, this state lies 2.3 meV per Co below parallel spins. Relaxing this order promised next to no gain, so its structure is the one to which the parallel start relaxed. The list leaves out further states, from +90 up."]}}